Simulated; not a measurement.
{"formula": "CsBaRhH6", "space_group": "F-43m", "property": "effective masses", "method": {"name": "r²SCAN without spin–orbit coupling or phonons, as the bare bands' conductivity masses, averaged over each edge's carriers at 300 K", "program": "The DFT code and BoltzTraP2 26.3.1"}, "notes": ["The distance to the next band is the least at one k-point, among the states within 0.1 eV of the edge.", "Spin–orbit coupling splits a degenerate valence top, and in our tests on nine cubic crystals made the holes' density-of-states mass 1.8 times lighter.", "The remaining notes are on the crystal's structure and ground state.", "The gap in r²SCAN is typically 20 to 30% too narrow, by our tests."], "caution": "Some of these results are doubtful; see the notes after them.", "values": {"electron_mass_mₑ": 1.1, "electron_density_of_states_mass_mₑ": 2.9, "effective_density_of_conduction_states_at_300_K_per_cm3": 1.3e+20, "conduction_bottom_at": "X", "distance_to_the_next_conduction_band_eV": 1.34, "hole_mass_mₑ": 31, "hole_density_of_states_mass_mₑ": 43, "effective_density_of_valence_states_at_300_K_per_cm3": 7.1e+21, "valence_top_at": "Γ", "distance_to_the_next_valence_band_eV": 0.0}, "structure": {"cell": {"a": 8.371}, "sites": [["Cs", "4a", 0, 0, 0], ["Ba", "4b", 0.5, 0.5, 0.5], ["Rh", "4c", 0.25, 0.25, 0.25], ["H", "24g", 0.0507, 0.25, 0.25]], "relaxed_in": "r²SCAN", "starting_structure": "a calculated one, made by putting other elements into a structure from the Materials Project or the Crystallography Open Database and relaxing it with the learned potential PET-OMat"}, "ground_state": {"method": "r²SCAN", "program": "dft", "energy_above_hull_meV_per_atom": 7, "magnetic_order": "none"}, "notes_on_the_results": {"notes": ["Three bands meet at the valence top, to within 5 meV.", "HSE06 puts the valence top at X, so the holes' masses may differ from these."], "on_the_method": {"known_error": "We have no test on bands as narrow as its holes', whose masses depend strongly on the functional, and whose real carriers often hop as small polarons."}}, "run_times": {"this_property": ["r²SCAN single point with band energies, 3 runs (9 atoms, 4×4×4 k-mesh): from 9 s (bands at 20 k-points) to 21 s (bands at 114 k-points) on 4 vCPUs (Intel Xeon), summing to 42 s.", "r²SCAN single point with band energies, 2 runs (9 atoms, 4×4×4 k-mesh, bands at 320 k-points): 6 to 7 s each on 16 vCPUs (Intel Xeon).", "BoltzTraP2, band interpolation and Boltzmann transport (9 atoms, 6 bands, 223 irreducible k-points): 5 s on 4 vCPUs (AMD EPYC).", "Together these used 6.6 vCPU-minutes."]}}